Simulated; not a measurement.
{"formula": "YNi3P2", "space_group": "C2/m", "property": "relaxed structure and formation energy", "method": {"name": "r²SCAN", "program": "dft", "known_error": "On compounds other than oxides and halides in our tests, it missed measured formation enthalpies by 0.06 eV per atom and volumes by 1.6% on average. Its competing phases and elements may have used any of our builds. Put on one zero, their energies agreed within 0.13 meV per atom in nine of ten, but about one magnetic run in fifty ended in another state."}, "notes": ["A learned potential took the relaxation's first steps, and DFT finished it. No distortion of lower symmetry was looked for, except any that an order of spins or orbitals brings, so the crystal may be unstable against one.", "The hull is built from a list of measured and predicted phases of these elements, in the same method. Most of those were relaxed by a learned potential and then loosely by DFT, which in a few left the potential's cell as it was.", "In our tests the cohesive energies of 22 transition metals missed by 0.4 eV per atom on average, and a compound carries its elements' errors in proportion.", "The states at the Fermi level are averaged over about 0.1 eV.", "A label such as Y1 counts that element's sites, in the structure's order.", "The formation energy is relative to hcp Y (ferromagnetic in r²SCAN, unlike the real metal; the moments lower that metal by about 40 meV per Y atom), ferromagnetic fcc Ni and black P (measured enthalpies usually start from red P or else from white P, which lies higher).", "Our list of phases has no other structure of this formula, so none was compared."], "structure": {"cell": {"a": 14.915, "b": 3.698, "c": 9.083, "beta": 106.81}, "sites": [["Y", "2a", 0, 0, 0], ["Y", "4i", 0.1537, 0, 0.7005], ["Ni", "2d", 0, 0.5, 0.5], ["Ni", "4i", 0.0473, 0, 0.34], ["Ni", "4i", 0.2193, 0, 0.3932], ["Ni", "4i", 0.3251, 0, 0.032], ["Ni", "4i", 0.3703, 0, 0.7913], ["P", "4i", 0.2008, 0, 0.1309], ["P", "4i", 0.3606, 0, 0.547], ["P", "4i", 0.4687, 0, 0.2201]], "relaxed_in": "r²SCAN", "before_relaxation": {"source": "a calculated one from the Alexandria database", "space_group": "C2/m", "cell": {"a": 15.02, "b": 3.721, "c": 9.148, "beta": 106.86}, "sites": [["Y", "2a", 0, 0, 0], ["Y", "4i", 0.1534, 0, 0.7005], ["Ni", "2d", 0, 0.5, 0.5], ["Ni", "4i", 0.0466, 0, 0.3398], ["Ni", "4i", 0.2193, 0, 0.3934], ["Ni", "4i", 0.324, 0, 0.0316], ["Ni", "4i", 0.3703, 0, 0.7912], ["P", "4i", 0.2005, 0, 0.1314], ["P", "4i", 0.361, 0, 0.5467], ["P", "4i", 0.4681, 0, 0.2182]]}}, "values": {"formation_energy_eV_per_atom": -0.985, "energy_above_hull_meV_per_atom": 9, "cohesive_energy_eV_per_atom": 5.13, "band_gap_eV": 0.0, "states_at_fermi_level_per_eV_per_atom": 0.5, "unenhanced_sommerfeld_coefficient_mJ_per_K2_per_mol_of_atoms": 1.17, "density_g_per_cm3": 6.79, "volume_Å3_per_atom": 13.32, "magnetic_order": "none", "dimensions_of_bonding": 3, "is_polar": false, "nearest_neighbours_Å": {"Ni–P": 2.17, "Y–P": 2.83}, "neighbours": {"Y1": "6 P (4 at 2.86 and 2 at 2.88 Å), 10 Ni (4 at 2.94, 2 at 2.96 and 4 at 3.28 Å) and 2 Y at 3.70 Å [YP₆ octahedron, angles 81 to 99°]", "Y2": "6 P (2 at 2.83, 2 at 2.87 and 2 at 2.92 Å), 11 Ni at 2.91 to 3.34 Å and 2 Y at 3.70 Å [YP₆ trigonal prism; 2 more P at 3.74 to 3.77 Å]", "Ni1": "4 P (2 at 2.24 and 2 at 2.45 Å), 4 Ni at 2.57 Å and 4 Y at 3.09 Å", "Ni2 and Ni5": "4 P at 2.18 to 2.43 Å, 5 Ni at 2.47 to 2.68 Å and 3 Y at 2.91 to 3.20 Å", "Ni3": "4 P (1 at 2.17, 1 at 2.32 and 2 at 2.35 Å), 5 Ni (1 at 2.47, 2 at 2.59 and 2 at 2.64 Å) and 3 Y (2 at 2.94 and 1 at 3.21 Å) [NiP₄ tetrahedron, angles 104 to 118°]", "Ni4": "4 P (1 at 2.28, 1 at 2.32 and 2 at 2.33 Å), 1 Ni at 2.47 Å and 5 Y (2 at 3.00, 2 at 3.28 and 1 at 3.34 Å) [NiP₄ tetrahedron, angles 104 to 115°; 2 more Ni at 2.83 Å]", "P1": "6 Ni at 2.28 to 2.34 Å and 3 Y (1 at 2.88 and 2 at 2.92 Å)", "P2": "7 Ni at 2.17 to 2.35 Å and 2 Y at 2.87 Å", "P3": "5 Ni at 2.29 to 2.45 Å and 4 Y (2 at 2.83 and 2 at 2.86 Å)"}, "lowest_mixture_of_other_formulas": [{"formula": "Y6Ni20P13", "space_group": "P-6", "share_of_atoms": 0.929, "formation_energy_eV_per_atom": -0.968, "structure_is_from": "the Materials Project"}, {"formula": "YNiP", "space_group": "P6_3/mmc", "share_of_atoms": 0.071, "formation_energy_eV_per_atom": -1.334, "structure_is_from": "the Materials Project"}], "energy_above_that_mixture_meV_per_atom": 9}, "notes_on_the_results": {"notes": ["Through its 6 P, Y1 shares edges with 4 Y and 10 Ni, and corners with 8 Y (Y–P–Y 138 to 148°) and 12 Ni. Through its 6 P, Y2 shares faces with 2 Y, edges with 1 Y and 11 Ni, and corners with 4 Y (Y–P–Y 138 to 148°) and 14 Ni. Through its 4 P, each Ni shares edges with 3 to 5 Y and 3 to 7 Ni, and corners with 3 to 6 Y and 6 to 13 Ni (Ni–P–Ni 104 to 144°).", "The relaxed crystal is itself among the listed phases, one from Alexandria.", "No lower state came from starting with parallel or opposed spins."]}, "run_times": {"relaxation_and_ground_state": ["The learned potential PET-OMat, first guess at the structure, which DFT may not use (18 atoms): 11 s on 4 vCPUs (AMD EPYC).", "r²SCAN single point (18 atoms, 36 k-points, spin-polarised): 26 s on 4 vCPUs (AMD EPYC).", "r²SCAN single point, 11 runs: from 7 s (18 atoms, 160 k-points, light settings) to 47 s (36 atoms, 80 k-points, spin-polarised, light settings) on 16 vCPUs (AMD EPYC), summing to 4.3 min.", "r²SCAN relaxation (18 atoms, 180 k-points, 5 steps): 18 s on 16 vCPUs (AMD EPYC).", "r²SCAN single point with band energies (18 atoms, 225 k-points, bands at 282 k-points): 36 s on 16 vCPUs (AMD EPYC).", "Together these used 85 vCPU-minutes."]}}